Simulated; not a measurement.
{"formula": "Bi3O5", "space_group": "P-1", "property": "surface energy and band edges", "of": {"face": "(0 1 0)", "termination": "Bi, with Bi at 0.26 Å, O at 0.36 Å and 2 O at 0.54 Å beneath it as cut"}, "method": {"name": "r²SCAN on a slab, with HSE06 for the band edges that are marked so", "program": "dft", "known_error": "In our tests on ten faces, ionisation energies were on average 0.4 eV off in HSE06 and 0.8 in r²SCAN, and up to 1.1 and 1.7 too low (MgO), and seven faces' affinities 0.3 and 0.4 eV off on average, and up to 0.9 and 1.2; the surface energy is untested."}, "notes": ["The band edges are the crystal's own, and leave out the face's states in the gap.", "The cut breaks 17.2 Bi–O (2.21 to 2.46 Å) bonds per nm², for the two new faces together.", "The slab is bare and stoichiometric. A learned potential (PET-OMat) chose its cut and starting positions, from which r²SCAN relaxed it, with its middle held. A reconstruction may have been missed.", "The remaining notes are on the crystal's structure and ground state.", "The gap in r²SCAN is typically 20 to 30% too narrow, by our tests."], "caution": "Some of these results are doubtful; see the notes after them.", "values": {"surface_energy_J_per_m2": 0.38, "ionisation_energy_eV": 4.44, "electron_affinity_eV": 2.92, "ionisation_energy_hse06_eV": 4.8, "electron_affinity_hse06_eV": 2.61, "gap_at_face_eV": 1.03, "empty_surface_states_below_conduction_bottom_eV": 0.49, "tensile_surface_stress_averaged_over_directions_N_per_m": 2.5, "outer_atoms_move_out_from_slab_middle_A": {"Bi": -0.31}}, "structure": {"cell": {"a": 5.748, "b": 6.689, "c": 8.087, "alpha": 69.87, "beta": 89.49, "gamma": 67.78}, "sites": [["Bi", "1a", 0, 0, 0], ["Bi", "1b", 0, 0, 0.5], ["Bi", "2i", 0.2915, 0.4031, 0.1604], ["Bi", "2i", 0.3288, 0.3581, 0.6457], ["O", "2i", 0.0712, 0.3017, 0.9735], ["O", "2i", 0.096, 0.3402, 0.3839], ["O", "2i", 0.1451, -0.0024, 0.768], ["O", "2i", 0.3573, 0.7228, 0.1444], ["O", "2i", 0.3922, 0.6845, 0.5502]], "relaxed_in": "r²SCAN", "starting_structure": "a calculated one from the Alexandria database", "slab": {"atoms": 48, "thickness_A": 17.3, "surface_cell": {"a": 5.75, "b": 8.09, "gamma": 90.5}}}, "ground_state": {"method": "r²SCAN", "program": "dft", "energy_above_hull_meV_per_atom": 64, "magnetic_order": "none"}, "notes_on_the_results": {"notes": ["Relaxing forms new Bi–O bonds of 2.10 Å in place of severed ones.", "It moves O atoms by up to 1.0 Å, so the values are of a face that has rearranged, and may no longer end as it was cut.", "The values leave out spin–orbit coupling, which takes the crystal's gap from 1.52 to 1.47 eV, and can move both band edges."]}, "run_times": {"this_property": ["The learned potential PET-OMat, first guess at the structure, which DFT may not use (16 atoms): 9 s on 4 vCPUs (AMD EPYC).", "The learned potential PET-OMat, screening and relaxations of candidate slabs, 3 runs (at most 128 atoms): from 2.2 min (1 face) to 9.1 min (18 faces) on 16 vCPUs, summing to 17 min.", "r²SCAN single point, 24 runs: from 12 s (32 atoms, 36 k-points) to 15 min (160 atoms, 35 k-points, cell with vacuum) on 16 vCPUs (AMD EPYC), summing to 53 min.", "r²SCAN single point, 4 runs: from 13 s (16 atoms, 54 k-points) to 25 s (32 atoms, 6 k-points, cell with vacuum) on 4 vCPUs (AMD EPYC), summing to 68 s.", "r²SCAN relaxation in a fixed cell, 9 runs (cell with vacuum): from 20 s (32 atoms, 6 k-points, 9 steps) to 8.8 min (80 atoms, 30 k-points, 13 steps) on 16 vCPUs (AMD EPYC), summing to 23 min.", "r²SCAN single point with band energies, 4 runs (cell with vacuum): from 54 s (48 atoms, 12 k-points, bands at 29 k-points) to 6.2 min (80 atoms, 63 k-points, bands at 20 k-points) on 16 vCPUs (AMD EPYC), summing to 14 min.", "r²SCAN single point with band energies, 2 runs (16 atoms, bands at 1 k-point): 11 s (36 k-points) and 14 s (48 k-points) on 4 vCPUs (AMD EPYC).", "HSE06 single point with band energies (16 atoms, 48 k-points, bands at 2 k-points): 28 s on 16 vCPUs (AMD EPYC).", "HSE06 single point, 2 runs (cell with vacuum): 46 s (32 atoms, 6 k-points) and 2.6 min (48 atoms, 9 k-points) on 16 vCPUs (AMD EPYC).", "Together these used 30 vCPU-hours.", "These runs were for 7 cuts of its faces together."]}}